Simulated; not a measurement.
{"conductor": "Mo (bcc)", "boundary": "Σ29 (730)[001] symmetric tilt boundary", "disorientation_deg": 43.6, "series": ["The resistance of grain boundaries in Mo (bcc): symmetric tilt about [001]", "The resistance of the Σ29 (730)[001] symmetric tilt boundary in cubic conductors"], "method": "Landauer transmission at zero bias between two semi-infinite perfect crystals, from plane-wave PAW DFT in our DFT code, in r²SCAN, PBEsol and LAK (the meta-GGA of Lebeda, Aschebrock and Kümmel), all on one structure. The junction's potential comes from a slab of 118 atoms, with about 15 Å or more of each crystal, k-points that span 38 Å or more, a Gaussian smearing of 0.1 eV and no search for lower electronic states. The program then solved that slab again with Fermi–Dirac occupations at 300 K, on k-points that it chose for an error of 1% in the resistance (290 inequivalent ones in r²SCAN, where the table of runs counts the first run's). Each crystal's potential comes from a bulk run of its own. The plane waves fade out smoothly around 450 eV in r²SCAN, 300 eV in PBEsol and 570 eV in LAK. The conductance per area, G, is averaged over the electrons' energies at 300 K, with the atoms at rest, and is summed over 1,007 inequivalent k-points in r²SCAN, which the program refined. With G₁ and G₂ the perfect crystals' ballistic conductances, the specific resistance is 1/G − (1/G₁ + 1/G₂)/2, a formula that takes the arriving electrons' directions to be randomised. 1 fΩ m² is 10⁻¹⁵ Ω m².", "structure_found_by": "The clean boundary is flat, ordered and at 0 K. 1,173 trials on interatomic potentials, ranked by the learned potential PET-MAD, proposed its forms. r²SCAN relaxed the best in a periodic bicrystal, whose boundaries are about 13 Å apart, and this is the lowest that ended soundly, or the simplest that ties with it. It was then set between two perfect crystals at r²SCAN's lattice, which were held at the offset of that bicrystal's grains, and r²SCAN relaxed the 19 Å between them again, in a slab with about 7 Å or more of each.", "tests": "On 15 ordered grain boundaries in 11 conductors, 25 Å of each crystal in the slab changed the resistance by at most 0.5%. Relaxing a region about 10 Å thicker around each of those boundaries changed its resistance by at most 2%. As a second code, SIESTA with TBtrans repeated 200 of our smaller ordered boundaries in PBEsol, on the same structures and by the same formula. Of those, 95 had a guest, and 183 were drawn at random. It gave no result on 2 more. Our DFT code's whole resistance differed from SIESTA's by a median 1.3%, and by at most 20%.", "lab_check": "This method missed its lab check. As a share of what measured polycrystals show for each boundary crossed, which is itself uncertain by up to twofold, the median resistance of clean coincidence boundaries was about 90% in Al, 20% in Cu and 20% in Ni. Against less certain measurements it was about 50% in Au and 80% in Mo. Aluminium's coherent twin resisted 9 times as much as in its one measurement, in each of two programs. Earlier studies by this method missed too, as real boundaries in bulk metals resisted more than the calculated ones.", "results": {"r²SCAN": {"specific_resistance_fOhm_m2": 1.11, "conductance_per_fOhm_m2": 0.5167, "perfect_crystal's_ballistic_conductance_per_fOhm_m2": 1.22, "percent_of_channels_reflected": 57.6, "program's_estimate_of_the_k_sum's_error_in_the_conductance_percent": 1.0}, "PBEsol": {"specific_resistance_fOhm_m2": 1.06, "conductance_per_fOhm_m2": 0.5379, "perfect_crystal's_ballistic_conductance_per_fOhm_m2": 1.26, "percent_of_channels_reflected": 57.3, "program's_estimate_of_the_k_sum's_error_in_the_conductance_percent": 1.0}, "LAK": {"specific_resistance_fOhm_m2": 1.17, "conductance_per_fOhm_m2": 0.4938, "perfect_crystal's_ballistic_conductance_per_fOhm_m2": 1.18, "percent_of_channels_reflected": 58.0, "program's_estimate_of_the_k_sum's_error_in_the_conductance_percent": 0.9}}, "range_across_methods_as_percent_of_their_mean": 9.8, "resistivity_that_one_such_boundary_across_a_line_every_10_nm_would_add_uOhm_cm": {"r²SCAN": 11.1, "PBEsol": 10.6, "LAK": 11.7}, "copper_calculated_likewise": {"boundary": "Σ5 (210)[001] symmetric tilt boundary", "specific_resistance_fOhm_m2": {"r²SCAN": 0.142, "PBEsol": 0.14, "LAK": 0.146}, "this_boundary's_over_that": {"r²SCAN": 7.8, "PBEsol": 7.6, "LAK": 8.0}}, "the_boundary": {"about": "In r²SCAN, for the clean boundary in the periodic bicrystal. A bond joins atoms within 3.8 Å. An atom is disturbed if its neighbours lie, as a root mean square, over a tenth of the shortest bond from their places in either grain.", "lattice_constants_A": [3.151, 3.151, 3.151], "energy_J_m2": 2.242, "excess_volume_A3_per_A2": 0.25, "repeat's_area_A2": 37.8, "the_boundary's_plane_is": "a glide plane", "disturbed_atoms_per_nm2": 37.0, "net_bonds_missing_per_nm2": 5.3, "shortest_distances_A": {"bicrystal": {"Mo–Mo": 2.52}, "bulk": {"Mo–Mo": 2.73}}}, "its_electrons": {"method": "r²SCAN", "percent_reflected_at_0.15_eV_below_the_Fermi_level_at_it_and_0.15_eV_above": [57, 58, 57], "least_and_most_Bader_charge_e": {"between_the_crystals": {"Mo": [-0.09, 0.06]}, "in_the_lower_crystal": {"Mo": 0.0}}}, "structure": {"repeat_in_the_plane_A": [[3.1508, 0.0, 0.0], [1.5754, 11.9978, 0.0]], "lower_crystal": {"fills_the_heights_below_A": 3.437, "vectors_A": [[3.1508, 0.0, 0.0], [-1.5754, 11.9978, 0.0], [1.5754, -4.9646, 0.4137]], "atoms_A": [["Mo", 3.545, 8.998, 6.54]]}, "atoms_between_A": [["Mo", 3.545, 7.757, 3.64], ["Mo", 1.968, 2.798, 4.058], ["Mo", 1.968, 9.821, 4.472], ["Mo", 3.549, 4.864, 4.887], ["Mo", 3.548, 11.895, 5.299], ["Mo", 1.973, 6.931, 5.719], ["Mo", 0.386, 1.966, 6.117], ["Mo", 3.545, 9.0, 6.545], ["Mo", 1.961, 4.041, 6.963], ["Mo", 1.97, 11.058, 7.359], ["Mo", 3.548, 6.105, 7.784], ["Mo", 1.961, 1.141, 8.189], ["Mo", 1.986, 8.169, 8.62], ["Mo", 3.534, 3.211, 9.005], ["Mo", 3.541, 10.236, 9.437], ["Mo", 1.965, 5.276, 9.866], ["Mo", 0.393, 0.312, 10.22], ["Mo", 3.656, 7.34, 10.659], ["Mo", 1.929, 2.389, 11.088], ["Mo", 1.874, 9.426, 11.541], ["Mo", 3.352, 4.381, 11.902], ["Mo", 3.599, 11.524, 12.265], ["Mo", 0.395, 1.495, 13.078], ["Mo", 2.758, 7.494, 13.08], ["Mo", 1.236, 5.525, 13.893], ["Mo", 2.564, 10.38, 14.256], ["Mo", 2.662, 3.427, 14.617], ["Mo", 1.141, 8.388, 15.071], ["Mo", 1.293, 1.341, 15.5], ["Mo", 2.756, 6.311, 15.938], ["Mo", 4.328, 11.275, 16.292], ["Mo", 1.178, 4.237, 16.721], ["Mo", 2.746, 9.21, 17.153], ["Mo", 2.774, 2.17, 17.539], ["Mo", 1.173, 7.14, 17.969], ["Mo", 1.185, 0.106, 18.374], ["Mo", 2.757, 5.059, 18.8], ["Mo", 4.324, 10.04, 19.195], ["Mo", 1.182, 3.001, 19.613], ["Mo", 2.749, 7.965, 20.041], ["Mo", 2.761, 0.932, 20.439], ["Mo", 1.185, 5.896, 20.859], ["Mo", 2.761, 10.863, 21.271], ["Mo", 2.756, 3.822, 21.687], ["Mo", 1.181, 8.797, 22.1], ["Mo", 1.182, 1.758, 22.518]], "upper_crystal": {"fills_the_heights_above_A": 22.722, "vectors_A": [[-3.1508, 0.0, 0.0], [1.5754, -11.9978, 0.0], [-1.5754, 4.9646, 0.4137]], "atoms_A": [["Mo", 1.182, 2.999, 19.619]]}}, "run_times": ["r²SCAN relaxation between two leads, in our DFT code (80 atoms): 13 s on one H200.", "r²SCAN transmission in our DFT code (118 atoms): 580 s on one H200.", "PBEsol transmission in our DFT code (118 atoms): 408 s on one H200.", "LAK transmission in our DFT code (118 atoms): 2,385 s on one H100."]}